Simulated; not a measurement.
{"fragment": "MoH2", "formula": "MoH2", "face": "Mo(111)", "about": "Part of a network of reactions for the thermal atomic layer deposition of Mo on itself. The slab was cut from the crystal at rev-vdW-DF2's lattice (a = 3.149 Å), and is 9.7 Å thick, with its lowest 50% of atoms held. In rev-vdW-DF2 its surface energy is 8% above that of the lowest face that was tried, (110). In rev-vdW-DF2's tests of this slab with Cl, CO and an adatom, a finer k-mesh than the energies' moved an energy of adsorption by up to 0.03 eV (1.5%), a wider cell (where the site was the same) by 0.010 eV (0.6%), and more held layers by 0.06 eV (3.7%), where the percentages are of those energies' mean size.", "method": "Plane-wave PAW DFT. rev-vdW-DF2 made the structures and vibrations, from starts that learned potentials proposed, and r²SCAN+rVV10, optB88-vdW and RPBE are single points on those structures. optB88-vdW is close kin to rev-vdW-DF2, so their agreement shows little, and RPBE has no dispersion, so it binds large fragments too weakly. A star marks what is adsorbed. Each fragment is alone in its cell on a clean face, where a film that grows is crowded and rough. Energies are electronic, with no zero-point energy unless they say so. The slab is Mo84, with its lowest 42 atoms held, in a cell of 1.20 nm² by 25 Å, with a dipole correction. Its k-mesh is 2×2 shifted for structures and 3×3 shifted for energies, which are extrapolated from a Gaussian smearing of 0.2 eV. Each energy had a search for lower electronic states. rev-vdW-DF2's also tested for a magnet, and the other methods have spin only where it found one. Free molecules and solids were relaxed in rev-vdW-DF2 too, in cells and meshes of their own, and each method has one cutoff for them and the slab. Atoms count as bonded within 1.22 times the sum of their covalent radii plus 0.1 Å, and hollows of different stacking aren't told apart. Wavenumbers are with the slab held still, so by the reduced mass the stretch of a bond to one of its atoms is too low, by up to about half where that atom is much the lighter.", "search": "The learned potential PET-MAD relaxed 32 starts, which were made by docking it at random sites. It then tried 16 changes to the lowest. Another learned potential relaxed 96 more starts. DFT relaxed 3 of the proposed structures.", "known_errors": ["Against 9 binding energies of H, O and small molecules on Ru, Rh and Ir, derived from measurements, the mean absolute error was 0.33 eV (29% of the mean size) in rev-vdW-DF2, 0.49 (43%) in r²SCAN+rVV10, 0.33 (29%) in optB88-vdW and 0.29 (25%) in RPBE. In rev-vdW-DF2, all of them were too strong. RPBE's error is mostly that of NH₃ and two alkanes, which it binds too weakly or not at all. In rev-vdW-DF2, 7 differences between them of over 0.2 eV (0.61 on average) were 25% off, and 100% had the right sign. So rev-vdW-DF2 missed our pass mark (0.2 eV and 25%, with differences under 50% off and 85% right in sign). Trends between faces are barely tested. No measured case had a halogen, a precursor or a large ligand, or was on Mo or a compound.", "In all 26 whole reactions that were checked against tabulated enthalpies (of metal halides, carbonyls and RuO₄), all four methods put the way from the gaseous precursor to the film too far uphill, by a mean 1.6 to 1.9 eV a molecule (47% to 57% of the mean size). Their spread doesn't show this error, and how it's shared among the steps is unknown.", "A random 75 early fragments were searched again, about three times as hard and from another seed. In rev-vdW-DF2 that found a state over 0.1 eV lower (3% of a mean formation energy) in 6 of them, by at most 0.8 eV. The larger ones among them had had about 50 to 65 starts on PET-MAD, where later ones have 112."], "first_starts_that_became_something_else_on_PET-MAD": {"Mo* + 2 H*": 1}, "formation_energy_eV": {"reaction": "Mo(solid) + H2(g) → MoH2*", "rev-vdW-DF2": -1.12, "r²SCAN+rVV10": -1.34, "optB88-vdW": -1.08, "RPBE": -0.96, "range": "0.38 eV, 34% of their mean size (0.26 eV without RPBE)", "signs": "agree"}, "in_rev-vdW-DF2": {"bonded": "Mo to 7 Mo; H to 2 Mo; H to 1 Mo", "bonds_to_the_slab_Å": {"Mo1–Mo(s)": [2.42, 2.68, 2.7, 2.72, 3.02, 3.04, 3.09], "H2–Mo(s)": [2.0, 2.02], "H3–Mo(s)": [1.91]}, "own_bonds_Å": {"Mo1–H2": 1.98, "Mo1–H3": 1.86}, "bader_charge_e": -0.68, "bader_charges_e": {"Mo1": 0.24, "H2": -0.46, "H3": -0.46}, "work_function_eV": {"clean": 4.27, "with_it": 4.36}, "d_band_centre_of_the_bonded_atoms_when_clean_eV": -0.17, "largest_move_of_a_slab_atom_Å": 0.11, "wavenumbers_cm-1": "119 140 199 335 762 949 1045 1191 1322", "poses_and_their_eV_above_it_on_the_structures_mesh": [["Mo to 7 Mo; H to 2 Mo; H to 1 Mo", 0.0], ["Mo to 7 Mo; H to 2 Mo (×2)", 0.03], ["Mo to 7 Mo; H to 1 Mo (×2)", 0.08]], "structure_Å": "Mo1 0.00 0.00 0.89; H2 -1.72 0.95 1.10; H3 1.55 -0.58 1.74; Mo(s) -0.01 0.02 -1.54; Mo(s) 1.68 1.99 -0.68; Mo(s) -2.62 0.54 -0.66; Mo(s) 0.84 -2.44 -0.69; Mo(s) -0.87 2.44 0.07; Mo(s) 2.54 -0.46 0.10; Mo(s) -1.69 -1.91 0.06"}, "run_times": ["a search for a fragment's poses with the learned potential PET-MAD (87 atoms): 178 s on 16 vCPUs (Intel Xeon).", "relaxations with a learned potential, and not DFT (87 atoms): 12 s on one shared H100.", "rev-vdW-DF2 relaxation of a slab, 4 runs (84 to 87 atoms): 71 to 342 s each on 16 vCPUs (AMD EPYC, Intel Xeon).", "rev-vdW-DF2 single point on a slab, with a search for lower electronic states, 3 runs (84 to 87 atoms): 55 to 1,027 s each on 16 vCPUs (AMD EPYC, Intel Xeon).", "r²SCAN+rVV10 single point on a slab, with a search for lower electronic states, 2 runs (84 to 87 atoms): 183 to 815 s each on 16 vCPUs (AMD EPYC, Intel Xeon).", "optB88-vdW single point on a slab, with a search for lower electronic states, 2 runs (84 to 87 atoms): 81 to 228 s each on 16 vCPUs (Intel Xeon).", "RPBE single point on a slab, with a search for lower electronic states, 2 runs (84 to 87 atoms): 129 to 168 s each on 16 vCPUs (Intel Xeon).", "rev-vdW-DF2 force constants of an adsorbate by finite differences in the DFT code (87 atoms): 644 s on 16 vCPUs (Intel Xeon)."]}